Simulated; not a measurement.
{"formula": "RbLiLa2O4", "space_group": "Cmcm", "property": "band gap", "method": {"name": "HSE06, without phonons or spin–orbit coupling, but for the values that name the coupling", "program": "dft", "known_error": "In our tests on crystals other than halides to which it gave 4 to 6 eV, HSE06 missed 14 measured band gaps by 0.4 eV on average, nearly always too narrow, and 28 edges of absorption by as much, either way."}, "notes": ["HSE06's band edges were sought on its k-mesh, at points where the ground state's bands lie at or near their edges, and where its own levels pointed to a narrower gap. So a place that symmetry doesn't fix is usually taken from those bands, and is only rough.", "Coordinates of k are in the reciprocal axes of the conventional cell."], "values": {"band_gap_eV": 4.67, "gap_type": "indirect", "valence_top_at": "near k = (0.02, 0, 0.23)", "conduction_bottom_at": "zone-boundary point k = (0, 1, 0)", "least_direct_gap_eV": 4.8, "least_direct_gap_at": "near k = (0, 1, 0.16)", "band_gap_with_spin_orbit_eV": 4.63}, "structure": {"cell": {"a": 3.705, "b": 12.389, "c": 12.033}, "sites": [["Rb", "4c", 0, 0.0993, 0.25], ["Li", "4c", 0, 0.8166, 0.25], ["La", "8f", 0, 0.3674, 0.0575], ["O", "4a", 0, 0, 0], ["O", "4c", 0, 0.3973, 0.25], ["O", "8f", 0, 0.2488, 0.6033]], "relaxed_in": "r²SCAN", "starting_structure": "a calculated one from the Alexandria database"}, "ground_state": {"method": "r²SCAN", "program": "dft", "energy_above_hull_meV_per_atom": 4, "band_gap_eV": 3.72, "magnetic_order": "none"}, "notes_on_the_results": {"notes": ["The gap with spin–orbit coupling is HSE06's, less the 0.04 eV that the coupling takes from the gap in r²SCAN on this structure."]}, "run_times": {"this_property": ["HSE06 single point with band energies (16 atoms, 24 k-points, bands at 6 k-points): 22 s on 16 vCPUs (AMD EPYC).", "r²SCAN+SOC single point with band energies (16 atoms, 40 k-points, with a search for the band edges over many further k-points): 18 s on 16 vCPUs (Intel Xeon).", "Together these used 11 vCPU-minutes.", "Of these, the runs added for a study of the band edges with spin–orbit coupling (methods run: r²SCAN+SOC) used 4.8 vCPU-minutes.", "A calculation may also rest on runs that weren't added for it."]}}